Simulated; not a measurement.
{"formula": "BaBiF7", "space_group": "Pa-3", "property": "lattice thermal conductivity", "of": {"temperature_K": 600}, "method": {"name": "the phonons' Boltzmann equation with three-phonon, four-phonon and isotope scattering, and wave-like tunnelling between branches, on forces from r²SCAN", "program": "The DFT code, phono3py 4.13 and FourPhonon 1.3, with our own scripts for the force constants", "known_error": "In our tests near 300 K, some in PBEsol, crystals that were too anharmonic for this method or had imaginary modes came out at 0.3 to 4 times the measured value."}, "notes": ["The crystal is taken as perfectly ordered, and any mixing of its elements on one kind of site, as in a solid solution, would usually lower the conductivity, and greatly if their masses differ widely.", "An element's sites are numbered in the order in which the structure lists them.", "Wavevectors q are in the reciprocal axes of the conventional cell.", "The vibrations are calculated without spin–orbit coupling, which can shift them with such heavy atoms.", "The remaining notes are on the crystal's structure and ground state.", "The gap of a halide in r²SCAN is typically 25 to 35% too narrow, by our tests."], "caution": "Some of these results are doubtful; see the notes after them.", "structure": {"cell": {"a": 10.051}, "sites": [["Ba", "4a", 0, 0, 0], ["Ba", "4b", 0.5, 0.5, 0.5], ["Bi", "8c", 0.2225, 0.2225, 0.2225], ["F", "8c", 0.3396, 0.3396, 0.3396], ["F", "24d", 0.0466, 0.1158, 0.2552], ["F", "24d", 0.097, 0.1268, 0.7729]], "relaxed_in": "r²SCAN", "starting_structure": "a guess, made by putting other elements into another crystal's structure, and relaxing or resizing it with learned potentials"}, "values": {"conductivity_W_per_m_K": null}, "ground_state": {"method": "r²SCAN", "program": "dft", "energy_above_hull_meV_per_atom": 0, "magnetic_order": "none"}, "notes_on_the_results": {"notes": ["The conductivity isn't settled, since at 600 K the calculated widths of its phonons are on average 11.5% of their frequencies, and we trust this perturbation theory only up to 8%. Without four-phonon scattering, whose calculated rates are unsure once they are so high, the mean width would be 7.1%. The fitted force constants give no imaginary phonon.", "The solution itself came to 0.61 W/(m K), as a mean over directions. That and the figures below may be far off, and count as no values. In our tests, crystals that were too anharmonic mostly came out at 0.4 to 0.9 times their measured conductivities, but CuI at 4 times. The force constants were fitted to the forces in 20 randomly displaced supercells, with Born charges found by perturbation theory with r²SCAN.", "The heat capacity is 2.82 MJ/(m³ K). In displacements as large as classical thermal motion's, the cubic forces are 25% of the harmonic ones. The strongest bonds set that figure, which says little of a loosely held atom. Over all the modes, most of which carry little heat, the phonons' widths are on average 11.5% of their frequencies, and would be 7.1% without four-phonon scattering. Four-phonon collisions make 23% of the scattering of those that carry the heat.", "Half of the heat is carried by phonons below 31 cm⁻¹, and nine tenths below 150, in a spectrum that reaches 545 and whose widest gap runs from 327 to 402. Half is carried by free paths of over 4.0 nm, in modes that hold 0.42% of the heat capacity. Half is carried by phonons that are faster than 1.7 km/s, and half by those that live longer than 1.9 ps. These medians follow whichever modes still carry the heat, so more scattering can raise them.", "By frequency, in steps of 50 cm⁻¹ from zero, the shares of the heat are 74, 12, 4, 0, 3 and 2%, with 5% above 300. By branch, counted from the lowest at each wavevector, the first 6 carry 22, 21, 22, 2, 4 and 1%, and the other 210 together 28%.", "These are the 8 modes with the largest shares of the heat on this mesh of 125 wavevectors, each with its number of equivalent wavevectors, its frequency, speed and lifetime, and their joint share: branch 3 at q = (1/5, 0, 0), ×6, 22 cm⁻¹, 3.1 km/s, 5.0 ps, 10.7%; branch 3 at q = (1/5, 1/5, 0), ×12, 33 cm⁻¹, 3.1 km/s, 1.9 ps, 7.1%; branch 2 at q = (1/5, 1/5, 0), ×12, 20 cm⁻¹, 2.0 km/s, 3.9 ps, 6.0%; branch 2 at q = (1/5, 0, 0), ×6, 15 cm⁻¹, 2.2 km/s, 5.5 ps, 5.7%; branch 1 at q = (1/5, 0, 0), ×6, 15 cm⁻¹, 2.1 km/s, 5.3 ps, 5.2%; branch 1 at q = (1/5, 1/5, 0), ×12, 14 cm⁻¹, 1.5 km/s, 4.1 ps, 3.5%; branch 5 at q = (1/5, 1/5, 1/5), ×8, 41 cm⁻¹, 2.7 km/s, 1.6 ps, 2.6%; branch 1 at q = (2/5, 1/5, 1/5), ×24, 27 cm⁻¹, 1.6 km/s, 1.8 ps, 2.5%. The modes nearest Γ also stand for the longer waves that the mesh misses, so their shares, and those of the lowest frequencies, depend on the mesh. The four-phonon rates are sampled at random, so the lifetime and share of a mode that is scattered mostly that way can be far off.", "It would be 10% higher without four-phonon scattering, the same with one isotope of each element, and the same by relaxation times. Tunnelling between modes gives 73% of it, or 0.45 W/(m K), which is left out of the shares of the heat above. Our own correction for the longest sound waves, which phono3py's mesh samples poorly, gives 4% of the conductivity. In grains of 100 nm, whose walls scatter every phonon, it is 0.60 W/(m K), or 98% as much. That includes 0.45 W/(m K) of tunnelling, which was calculated again with the walls' scattering added to the modes' widths. Of the heat in those grains, tunnelling aside, half is carried below 31 cm⁻¹ and nine tenths below 217, and the lowest three branches carry 63%. Tunnelling isn't calculated again for the mean values without four-phonon scattering and with one isotope of each element, but is held at 0.45 W/(m K).", "By the fitted force constants, the lowest optical mode at Γ is 38 cm⁻¹, with 41% of its kinetic energy on Ba (25% on Ba2 and 16% on Ba1), 36% on F (17% on F3 and 16% on F2) and 23% on Bi; and the lowest mode of the waves that double the cell, at X, is 33 cm⁻¹, moving the atoms mostly across the wavevector, with 44% of its kinetic energy on Bi, 34% on F (16% on F3 and 11% on F2) and 22% on Ba (14% on Ba1). Under 40 cm⁻¹ the fit can be off by tens of cm⁻¹, and can hide a weak instability. A mode can be low because its atoms are heavy, so these shares needn't show which atom is held most loosely.", "At 600 K its phonons are strongly damped. Heat then also shifts their frequencies, which is left out, and can change the value by a third or more.", "A separate calculation of its harmonic spectrum, by frozen waves, found no imaginary mode at its own wavevectors."]}, "run_times": {"this_property": ["Drawing of randomly displaced supercells: 6 s on 4 vCPUs (AMD EPYC).", "r²SCAN single point, 24 runs: from 38 s (216 atoms, 2 k-points) to 3.5 min (360 atoms, 2 k-points) on 16 vCPUs (Intel Xeon), summing to 34 min.", "r²SCAN DFPT permittivity and Born charges with their ground state (72 atoms, 3×3×3 k-mesh, further k-points of its own for the field's response): 2.6 min on 16 vCPUs (Intel Xeon).", "phono3py and FourPhonon, phonon Boltzmann transport with three-phonon scattering and randomly sampled four-phonon processes, after a fit of force constants to given forces (72 atoms, 125 three-phonon q-points): 9.7 min on 32 vCPUs (AMD EPYC).", "Together these used 15 vCPU-hours."]}}